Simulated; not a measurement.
{"formula": "Sr6SnO8", "space_group": "Fm-3m", "property": "point defect", "of": {"defect": "Dy on Sr's site"}, "method": {"name": "HSE06 supercell at one k-point, with the atoms held where r²SCAN left them after a search in PBEsol, and corrected for its size, with the 4f electrons of Dy held in the core, as many as Dy³⁺ has", "program": "VASP 6.6.1, with our DFT code for the band gap and the permittivities, and pydefect 0.10.1 for the correction", "known_error": "This sort of defect wasn't checked systematically, but donors' levels deeper than 0.1 eV were 0.3 eV from measured ones on average, and anion vacancies' 0.5 eV; any level at which the 4f shell of Dy gains or loses an electron is missing, and so is any charge that needs one."}, "notes": ["Charges from +1 to −1 were calculated, in a supercell of 60 atoms whose images lie 10.1 Å apart. There, at one mean-value k-point, away from Γ, VASP relaxed eleven defect structures with PBEsol, and then, with r²SCAN, the best at each charge that the defect held. A relaxation stops, often at its first step in the second functional, once it is predicted to gain under 4 meV more in the first or 8 meV in the second, and that gain is counted. One that runs out of steps may have up to 50 meV left. The size correction (after Kumagai and Oba) uses a static permittivity of 12.1.", "VASP then ran HSE06 on three of the defect's structures and on the perfect cell, with the atoms held. Those are the states that were stable in r²SCAN or might become so, and the hybrid hasn't tested any other charge. The valence-band top is the perfect cell's highest level, moved by r²SCAN's step from its k-point to the true top, and the gap of 4.0 eV is HSE06's by our DFT code. These values leave out spin–orbit coupling, which hardly changes the ground state's gap.", "Only the nearest neighbours are listed, so longer bonds may be left out.", "The remaining notes are on the crystal's structure and ground state.", "The gap in r²SCAN is typically 20 to 30% too narrow, by our tests."], "caution": "Some of these results are doubtful; see the notes after them.", "values": {"host_band_gap_eV": 3.97, "stable_charges": [1, 0], "further_charges_may_be_stable": true, "transition_levels": [{"charges": "+1/0", "above_valence_band_eV": 3.93, "below_conduction_band_eV": 0.04, "kind": "shallow donor"}]}, "structure": {"cell": {"a": 10.135}, "sites": [["Sr", "24d", 0, 0.25, 0.25], ["Sn", "4a", 0, 0, 0], ["O", "8c", 0.25, 0.25, 0.25], ["O", "24e", 0.2105, 0, 0]], "relaxed_in": "r²SCAN", "starting_structure": "a calculated one, made by putting other elements into a structure from the Materials Project or the Crystallography Open Database and relaxing it with the learned potential PET-OMat"}, "ground_state": {"method": "r²SCAN", "program": "our DFT code", "energy_above_hull_meV_per_atom": 31, "magnetic_order": "none"}, "notes_on_the_results": {"notes": ["As the Fermi level rises through the gap, the defect's charge goes from +1 to 0. (+1/0) is shallow: no deeper state of its electron was found, and a hydrogen-like model with a calculated band mass of 0.4 free-electron masses binds it by roughly 0.037 eV. No negative state was found to be stable in the gap (but no starting structure put a second electron into the first one's distortion).", "Counting from the valence-band top, the study from r²SCAN's energies, in the same gap, has (+1/0) at 3.86 eV. That study's energy at a charge of 0 isn't plain r²SCAN's, whose self-interaction tends to spread a carrier. The trapped electron's energy is taken from its orbital, as calculated in the same structure without that carrier. Not all of that study's levels are settled.", "At a charge of +1, it has 6 O at 2.32 to 2.37 Å, where Sr had 6 O at 2.53 to 2.57 Å.", "The 4f electrons of Dy are held in the core, so any band edge, level or trapping that they would bring is left out. At a charge of −1 the extra electrons spread widely from each of the search's usual starting structures that settled in PBEsol, whose conduction band lies too low. So four distorted starting structures were relaxed again at a k-point where that band lies 0.94 eV higher. The lowest structure that kept those electrons localised was relaxed in r²SCAN at the usual k-point, and kept them there too.", "A shallow level's depth isn't the hybrid's own, since the model takes its mass and permittivity from the study in r²SCAN. HSE06 often makes so wide a gap too narrow, by a few tenths of an eV or, in the widest, by over 2 eV, so levels may lie further from one edge or both than is given, and one just inside the true gap may be missed."]}, "run_times": {"this_property": ["Our DFT code, r²SCAN single point (15 atoms, 4×4×4 k-mesh): 11 s on 4 vCPUs (Intel Xeon 6975P-C).", "Our DFT code, HSE06 single point (15 atoms, 4×4×4 k-mesh): 19 s on 16 vCPUs (Intel Xeon 6975P-C).", "Our DFT code, r²SCAN single point with band energies (15 atoms, 4×4×4 k-mesh, bands at 4 k-points): 7 s on 4 vCPUs (Intel Xeon Platinum 8488C).", "Our DFT code, r²SCAN DFPT Γ-point phonons, permittivity and Born charges with their ground state (15 atoms, 4×4×4 k-mesh, further k-points of its own for the field's response): 35 s on 16 vCPUs (AMD EPYC).", "pydefect, finite-size charge corrections, 16 runs: 2 to 5 s each on 4 vCPUs, summing to 45 s.", "Its runs, timed or not, include those on the perfect crystal, and the semilocal search for the defect's structures."]}}